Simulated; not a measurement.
{"formula": "Nd2Ni5B4", "space_group": "C2/m", "property": "electric field gradients and quadrupole couplings", "method": {"name": "r²SCAN", "program": "our DFT code", "known_error": "In our tests on 74 crystals, 83 quadrupole couplings of various elements lay typically 10% from the measured ones, and within 25% four times in five, though small ones can be far off."}, "notes": ["The gradients are for atoms at rest. Vzz is the tensor's principal value of largest size. A coupling is the size of eQVzz/h, for the isotope's tabulated quadrupole moment Q (Stone, IAEA, INDC(NDS)-0833, 2021). A site's number counts its element's sites in the structure's order.", "In our tests on five metals of lanthanides with 4f in the core, each relaxed in both codes, our DFT code's and VASP's gradients at atoms other than the lanthanide and Pt differed by up to a quarter, and small ones and their asymmetries by more.", "Any hyperfine field from the 4f moments of Nd is left out.", "The remaining notes are on the crystal's structure and ground state.", "Nd is calculated as trivalent, with its 4f electrons held in the core, so their moment and levels are left out. Its PAW file is pslibrary's, regenerated with an added f projector that was set by agreement with VASP."], "caution": "Some of these results are doubtful; see the notes after them.", "values": {"sites": {"Nd": {"Vzz_1e21_V_per_m2": null}, "Ni1": {"Vzz_1e21_V_per_m2": -4.23, "asymmetry": 0.69, "isotope": "61Ni", "quadrupole_coupling_size_MHz": 16.6, "highest_NQR_line_MHz": 8.93}, "Ni2": {"Vzz_1e21_V_per_m2": -2.08, "asymmetry": 0.19, "isotope": "61Ni", "quadrupole_coupling_size_MHz": 8.14, "highest_NQR_line_MHz": 4.09}, "B1": {"Vzz_1e21_V_per_m2": -0.99, "asymmetry": 0.38, "Vzz_axis": "along a (towards a neighbouring B)", "isotope": "11B", "quadrupole_coupling_size_MHz": 0.97, "highest_NQR_line_MHz": 0.497}, "B2": {"Vzz_1e21_V_per_m2": -0.88, "asymmetry": 0.22, "Vzz_axis": "at 14° to its shortest bond (to B)", "isotope": "11B", "quadrupole_coupling_size_MHz": 0.868, "highest_NQR_line_MHz": 0.438}}}, "structure": {"cell": {"a": 9.743, "b": 5.074, "c": 6.748, "beta": 125.68}, "sites": [["Nd", "4i", 0.2744, 0, 0.8508], ["Ni", "2a", 0, 0, 0], ["Ni", "8j", 0.0756, 0.2529, 0.3726], ["B", "4i", 0.221, 0, 0.3404], ["B", "4i", 0.4011, 0, 0.3598]], "relaxed_in": "r²SCAN", "starting_structure": "a measured one from the Crystallography Open Database"}, "ground_state": {"method": "r²SCAN", "program": "our DFT code", "energy_above_hull_meV_per_atom": 3, "magnetic_order_without_4f_moments": "none"}, "notes_on_the_results": {"notes": ["In 10²¹ V/m², Vzz comes out as −5.93 (asymmetry 0.68) at Nd. That isn't given as a value, since the 4f electrons are frozen as a round shell, which leaves out their own gradient.", "By Löwdin's projections, B1's p orbital along the axis of Vzz holds 1.02 electrons, and the two across it 0.91 each on average; B2's p orbital along the axis of Vzz holds 0.95 electrons, and the two across it 0.93 each on average. These counts move charge from anions to cations, so they compare only between sites with like neighbours, and to about 0.03 electron. In our tests an imbalance of under 0.2 electron followed the gradient poorly.", "The gradient at Ni1 and Ni2 is less sure than the known error says. In our repeats of gradients over 0.3 × 10²¹ V/m² that passed our other checks, our DFT code's and VASP's sizes differed by over a quarter at 17 of 48 sites of Ni and 12 of 44 of Ir, against 4% of all others.", "At Ni1 and Ni2, a coarser mesh of k-points may change the gradient by up to a quarter, or by 0.04 × 10²¹ V/m² where it is small."]}, "run_times": {"this_property": ["Our DFT code, r²SCAN single point with electric field gradients, 2 runs (11 atoms): 14 s (672 k-points) and 26 s (1,485 k-points) on 16 vCPUs (AMD EPYC).", "Our DFT code, r²SCAN single point (11 atoms, 672 k-points): 17 s on 16 vCPUs (AMD EPYC).", "Together these used 15 vCPU-minutes."]}}